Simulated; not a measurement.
{"formula": "TiFeGe2", "space_group": "Pbam", "property": "relaxed structure and formation energy", "method": {"name": "r²SCAN", "program": "dft", "known_error": "On magnetic metals in our tests, it missed measured formation enthalpies by 0.08 eV per atom and volumes by 2% on average. Its competing phases and elements may have used any of our builds. Put on one zero, their energies agreed within 0.13 meV per atom in nine of ten, but about one magnetic run in fifty ended in another state."}, "notes": ["A learned potential took the relaxation's first steps, and DFT finished it. No distortion of lower symmetry was looked for, except any that an order of spins or orbitals brings, so the crystal may be unstable against one.", "The hull is built from a list of measured and predicted phases of these elements, in the same method. Most of those were relaxed by a learned potential and then loosely by DFT, which in a few left the potential's cell as it was.", "In our tests the cohesive energies of 22 transition metals missed by 0.4 eV per atom on average, and a compound carries its elements' errors in proportion.", "The states at the Fermi level are averaged over about 0.1 eV.", "A label such as Ti1 counts that element's sites, in the structure's order.", "The formation energy is relative to ω-Ti (lower in r²SCAN than its usual form), ferromagnetic bcc Fe and diamond Ge.", "Our list of phases has no other structure of this formula, so none was compared.", "r²SCAN puts the magnetic metals Cr, Fe and Co too low in energy beside many of their compounds, so one that has been made can seem unstable, most of all where that element is among its competing phases. In our tests, the formation energies of CoSb, Co₂P, Zr₂Co, HfCo₂, FeGe, FeSi and Cr₃Si lay about 0.1 to 0.2 eV per atom above measured ones, but those of Pt's alloys with Cr or Fe (CrPt₃, FePt, FePt₃ and Fe₃Pt) lay about as far below.", "r²SCAN can give a metal moments that are too large, or that the real one lacks, and can choose the wrong order."], "values": {"formation_energy_eV_per_atom": -0.354, "energy_above_hull_meV_per_atom": 31, "cohesive_energy_eV_per_atom": 4.63, "band_gap_eV": 0.0, "states_at_fermi_level_per_eV_per_atom": 0.5, "unenhanced_sommerfeld_coefficient_mJ_per_K2_per_mol_of_atoms": 1.18, "density_g_per_cm3": 7.18, "volume_Å3_per_atom": 14.4, "magnetic_order": "antiferromagnetic", "kind_of_order_is_decided_in_this_method": true, "net_moment_μB_per_formula_unit": 0.0, "dimensions_of_bonding": 3, "is_polar": false, "nearest_neighbours_Å": {"Fe–Ge": 2.37, "Ti–Ge": 2.62}, "neighbours": {"Ti1": "7 Ge at 2.65 to 2.88 Å, 6 Fe (4 at 3.03 and 2 at 3.04 Å) and 4 Ti at 3.27 Å", "Ti2": "8 Ge at 2.62 to 2.87 Å, 4 Fe at 2.97 to 3.05 Å and 3 Ti (1 at 3.18 and 2 at 3.27 Å)", "Fe1": "6 Ge (2 at 2.47, 2 at 2.48 and 2 at 2.51 Å), 2 Fe at 2.53 Å and 4 Ti (2 at 3.00 and 2 at 3.03 Å) [distorted icosahedron]", "Fe2": "6 Ge at 2.37 to 2.56 Å, 1 Fe at 2.53 Å and 5 Ti at 2.97 to 3.05 Å [distorted icosahedron]", "Ge1": "2 Fe at 2.37 Å, 2 Ge at 2.45 and 2.92 Å and 6 Ti at 2.69 to 2.76 Å", "Ge2": "4 Fe (2 at 2.47 and 2 at 2.48 Å), 5 Ti at 2.62 to 2.88 Å and 1 Ge at 2.92 Å", "Ge3": "2 Fe at 2.41 Å, 6 Ge (1 at 2.48 and 5 at 2.95 to 2.98 Å) and 4 Ti (2 at 2.85 and 2 at 2.87 Å)", "Ge4": "4 Fe (2 at 2.51 and 2 at 2.56 Å), 2 Ti at 2.71 Å and 6 Ge at 2.97 to 3.08 Å", "Ge5": "3 Fe (1 at 2.42, 1 at 2.47 and 1 at 2.48 Å), 4 Ge (1 at 2.53, 1 at 2.95 and 2 at 2.98 Å) and 3 Ti (1 at 2.65, 1 at 2.76 and 1 at 2.77 Å)"}, "lowest_mixture_of_other_formulas": [{"formula": "TiFeGe", "space_group": "Pnma", "share_of_atoms": 0.75, "formation_energy_eV_per_atom": -0.513, "structure_is_from": "our own calculations"}, {"formula": "Ge", "share_of_atoms": 0.25}], "energy_above_that_mixture_meV_per_atom": 31}, "structure": {"cell": {"a": 8.986, "b": 9.809, "c": 7.842}, "sites": [["Ti", "4g", 0.1689, 0.1827, 0], ["Ti", "8i", 0.1696, 0.4546, 0.2414], ["Fe", "4e", 0, 0, 0.2447], ["Fe", "8i", 0.083, 0.7536, 0.2468], ["Ge", "4g", 0.0388, 0.6197, 0], ["Ge", "4g", 0.1375, 0.9036, 0], ["Ge", "4h", 0.0365, 0.6219, 0.5], ["Ge", "4h", 0.1367, 0.9102, 0.5], ["Ge", "8i", 0.1715, 0.1839, 0.3385]], "relaxed_in": "r²SCAN", "before_relaxation": {"source": "a calculated one from the Materials Project", "space_group": "Pbam", "cell": {"a": 8.967, "b": 9.768, "c": 7.89}, "sites": [["Ti", "4g", 0.1673, 0.1798, 0], ["Ti", "8i", 0.1699, 0.4532, 0.2397], ["Fe", "4e", 0, 0, 0.246], ["Fe", "8i", 0.0813, 0.7529, 0.25], ["Ge", "4g", 0.0411, 0.6211, 0], ["Ge", "4g", 0.1328, 0.8988, 0], ["Ge", "4h", 0.0334, 0.6218, 0.5], ["Ge", "4h", 0.1368, 0.9105, 0.5], ["Ge", "8i", 0.1724, 0.1825, 0.3384]]}}, "notes_on_the_results": {"notes": ["The relaxed crystal is itself among the listed phases, one from the Materials Project, and the Materials Project or the COD lists a sample in its space group."]}, "run_times": {"relaxation_and_ground_state": ["The learned potential PET-OMat, first guess at the structure, which DFT may not use (48 atoms): 13 s on 4 vCPUs (AMD EPYC).", "r²SCAN single point, 23 runs (48 atoms): from 83 s (72 k-points, light settings) to 8.5 min (72 k-points, spin-polarised, light settings) on 4 vCPUs, summing to 1.9 h.", "r²SCAN single point, 35 runs (spin-polarised): from 57 s to 4.5 min (both of those: 48 atoms, 72 k-points, light settings) on 16 vCPUs, summing to 93 min.", "r²SCAN single point, 13 runs (spin-polarised, light settings): from 4 s (48 atoms, 72 k-points) to 7 s (96 atoms, 36 k-points) on one H100 GPU, summing to 73 s.", "r²SCAN relaxation, 3 runs (48 atoms, 72 k-points, spin-polarised): from 2.8 min (6 steps) to 4.0 min (5 steps) on 16 vCPUs (AMD EPYC), summing to 11 min.", "r²SCAN single point (48 atoms, 72 k-points, spin-polarised, light settings): 2.9 min on 16 vCPUs (AMD EPYC).", "r²SCAN single point with band energies (48 atoms, 150 k-points, bands at 93 k-points, spin-polarised): 8.5 min on 16 vCPUs (AMD EPYC).", "Together these used 38 vCPU-hours and 73 s of an H100."]}}